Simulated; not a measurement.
{"fragment": "Mo(HCl)NCl", "formula": "MoHNCl2", "face": "β-Mo₂N(001)", "about": "Part of a network of reactions for the thermal atomic layer deposition of Mo2N on itself. The slab was cut from the crystal at rev-vdW-DF2's lattice (a = 4.244, c = 7.987 Å), and is 10.3 Å thick, with its lowest 67% of atoms held and Mo and N outermost. In rev-vdW-DF2 it had the lowest surface energy of 12 endings with the film's own formula, of 8 low-index faces that aren't polar, each in its smallest cell. In rev-vdW-DF2's tests of this slab with Cl, CO and an adatom, a finer k-mesh than the energies' moved an energy of adsorption by up to 0.03 eV (1.3%), a wider cell (where the site was the same) by 0.01 eV (0.4%), and more held layers by 0.01 eV (0.6%), where the percentages are of those energies' mean size. In rev-vdW-DF2 3.5% of the bulk crystal's phonon modes are imaginary, down to 125i cm⁻¹, so it may distort, though this slab didn't. By that functional's static energies this ending would take up more N wherever the film is stable, so a lone fragment here binds to a face that would probably be partly covered. Vibrations are taken on a rigid slab, so by the reduced mass the stretch of a bond to one of its N, other than H's, can be a quarter or more too low. The film is taken to be this form of the crystal, though it may grow in another, or be amorphous.", "method": "Plane-wave PAW DFT. rev-vdW-DF2 made the structures and vibrations, from starts that learned potentials proposed, and r²SCAN+rVV10, optB88-vdW and RPBE are single points on those structures. optB88-vdW is close kin to rev-vdW-DF2, so their agreement shows little, and RPBE has no dispersion, so it binds large fragments too weakly. A star marks what is adsorbed. Each fragment is alone in its cell on a clean face, where a film that grows is crowded and rough. Energies are electronic, with no zero-point energy unless they say so. The slab is Mo72N36, with its lowest 72 atoms held, in a cell of 1.08 nm² by 27.5 Å, with a dipole correction. Its k-mesh is 2×2 shifted for structures and 3×3 shifted for energies, which are extrapolated from a Gaussian smearing of 0.2 eV. Each energy had a search for lower electronic states. rev-vdW-DF2's also tested for a magnet, and the other methods have spin only where it found one. Free molecules and solids were relaxed in rev-vdW-DF2 too, in cells and meshes of their own, and each method has one cutoff for them and the slab. Atoms count as bonded within 1.22 times the sum of their covalent radii plus 0.1 Å, and hollows of different stacking aren't told apart. Wavenumbers are with the slab held still, so by the reduced mass the stretch of a bond to one of its atoms is too low, by up to about half where that atom is much the lighter.", "search": "The learned potential PET-MAD relaxed 112 starts, which were made by docking it at random sites. It then tried 64 changes to the lowest. Another learned potential relaxed 144 more starts. DFT relaxed 5 of the proposed structures.", "known_errors": ["Against 9 binding energies of H, O and small molecules on Ru, Rh and Ir, derived from measurements, the mean absolute error was 0.33 eV (29% of the mean size) in rev-vdW-DF2, 0.49 (43%) in r²SCAN+rVV10, 0.33 (29%) in optB88-vdW and 0.29 (25%) in RPBE. In rev-vdW-DF2, all of them were too strong. RPBE's error is mostly that of NH₃ and two alkanes, which it binds too weakly or not at all. In rev-vdW-DF2, 7 differences between them of over 0.2 eV (0.61 on average) were 25% off, and 100% had the right sign. So rev-vdW-DF2 missed our pass mark (0.2 eV and 25%, with differences under 50% off and 85% right in sign). Trends between faces are barely tested. No measured case had a halogen, a precursor or a large ligand, or was on Mo or a compound.", "In all 26 whole reactions that were checked against tabulated enthalpies (of metal halides, carbonyls and RuO₄), all four methods put the way from the gaseous precursor to the film too far uphill, by a mean 1.6 to 1.9 eV a molecule (47% to 57% of the mean size). Their spread doesn't show this error, and how it's shared among the steps is unknown.", "A random 75 early fragments were searched again, about three times as hard and from another seed. In rev-vdW-DF2 that found a state over 0.1 eV lower (3% of a mean formation energy) in 6 of them, by at most 0.8 eV. The larger ones among them had had about 50 to 65 starts on PET-MAD, where later ones have 112."], "first_starts_that_became_something_else_on_PET-MAD": {"MoNCl2* + H*": 62, "MoHNCl2*": 8, "MoNCl* + Cl* + H*": 7, "MoNCl* + HCl*": 5, "others": 8}, "formation_energy_eV": {"reaction": "Mo(solid) + 2 HCl(g) + NH3(g) → Mo(HCl)NCl* + 2 H2(g)", "rev-vdW-DF2": -1.52, "r²SCAN+rVV10": -1.67, "optB88-vdW": -1.73, "RPBE": -0.48, "range": "1.25 eV, 93% of their mean size (0.21 eV without RPBE)", "signs": "agree"}, "in_rev-vdW-DF2": {"bonded": "Mo to 4 Mo; Cl to 1 Mo; N to 1 Mo", "bonds_to_the_slab_Å": {"Mo1–Mo(s)": [2.62, 2.73, 2.75, 2.9], "Cl4–Mo(s)": [2.53], "N5–Mo(s)": [1.97]}, "own_bonds_Å": {"Mo1–Cl2": 2.78, "Cl2–H3": 1.3, "Mo1–Cl4": 2.5, "Mo1–N5": 1.79}, "bader_charge_e": -0.77, "bader_charges_e": {"Mo1": 0.83, "Cl2": -0.26, "H3": 0.3, "Cl4": -0.63, "N5": -1.01}, "work_function_eV": {"clean": 4.15, "with_it": 3.99}, "d_band_centre_of_the_bonded_atoms_when_clean_eV": -0.3, "largest_move_of_a_slab_atom_Å": 0.15, "wavenumbers_cm-1": "15 56 96 99 118 127 177 197 210 267 276 354 490 763 2779", "poses_and_their_eV_above_it_on_the_structures_mesh": [["Mo to 4 Mo; Cl to 1 Mo; N to 1 Mo", 0.0], ["Mo to 4 Mo; Cl to 1 Mo; N to 2 Mo", 0.05], ["Mo to 4 Mo; Cl to 1 Mo; N to 2 Mo", 0.27]], "structure_Å": "Mo1 0.00 0.00 1.58; Cl2 -0.49 0.77 4.21; H3 -1.46 -0.05 4.49; Cl4 -1.62 -1.79 2.25; N5 1.32 1.21 1.73; Mo(s) 1.51 1.38 -0.22; Mo(s) -1.52 -1.62 -0.27; Mo(s) -1.40 1.31 -0.20; Mo(s) 1.41 -1.52 -0.22"}, "run_times": ["a search for a fragment's poses with the learned potential PET-MAD (113 atoms): 704 s on 16 vCPUs (AMD EPYC).", "relaxations with a learned potential, and not DFT (113 atoms): 13 s on one shared H100.", "rev-vdW-DF2 relaxation of a slab, 6 runs (108 to 113 atoms): 56 to 646 s each on 16 vCPUs (AMD EPYC, Intel Xeon).", "rev-vdW-DF2 single point on a slab, with a search for lower electronic states, 4 runs (108 to 113 atoms): 31 to 1,487 s each on 16 vCPUs (AMD EPYC, Intel Xeon).", "r²SCAN+rVV10 single point on a slab, with a search for lower electronic states, 2 runs (108 to 113 atoms): 227 to 246 s each on 16 vCPUs (AMD EPYC).", "optB88-vdW single point on a slab, with a search for lower electronic states, 2 runs (108 to 113 atoms): 78 to 95 s each on 16 vCPUs (AMD EPYC, Intel Xeon).", "RPBE single point on a slab, with a search for lower electronic states, 2 runs (108 to 113 atoms): 59 to 122 s each on 16 vCPUs (AMD EPYC, Intel Xeon).", "rev-vdW-DF2 force constants of an adsorbate by finite differences in the DFT code (113 atoms): 722 s on 16 vCPUs (AMD EPYC)."]}